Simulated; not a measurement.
{"formula": "Ba5Sb2O2", "space_group": "C2/m", "property": "Bader charges", "method": {"name": "r²SCAN+rVV10, with Bader's analysis of the density", "program": "our DFT code", "known_error": "In our tests on over 100 crystals, our DFT code's and VASP's mean charges of an element differed by 0.01 e in the median, and by about 0.3 e at most, in perchlorates, where our DFT code's match a calculation with all the electrons."}, "notes": ["Sites are numbered by element in the order of the structure's list, and are given only where an element's atoms differ by 0.05 e or more.", "A Bader charge is not an oxidation state: in a salt it's usually smaller, and in an alloy it also counts how the atoms share the space.", "Our own script averages the atoms' charges, and gives any maximum of the density on a bond between two like atoms of a non-metal or metalloid to those atoms.", "The values leave out spin–orbit coupling.", "The remaining notes are on the crystal's structure and ground state.", "The gap in r²SCAN+rVV10 is typically 20 to 30% too narrow, by our tests."], "caution": "The crystal's structure or ground state is in some doubt; see the notes after the results.", "values": {"mean_charges_e": {"Ba": 1.33, "Sb": -1.85, "O": -1.47}, "charges_of_unlike_sites_e": {"Ba1": 1.37, "Ba2": 1.26, "Ba3": 1.38}, "mean_basin_volumes_Å3": {"Ba": 29.6, "Sb": 59.1, "O": 17.7}}, "structure": {"cell": {"a": 14.133, "b": 5.565, "c": 7.988, "beta": 106.33}, "sites": [["Ba", "2a", 0, 0, 0], ["Ba", "4i", 0.145, 0, 0.5697], ["Ba", "4i", 0.3307, 0, 0.1038], ["Sb", "4i", 0.3993, 0, 0.7032], ["O", "4i", 0.1601, 0, 0.8885]], "relaxed_in": "r²SCAN+rVV10", "starting_structure": "a calculated one from the Alexandria database"}, "ground_state": {"method": "r²SCAN+rVV10", "program": "our DFT code", "energy_above_hull_meV_per_atom": 95, "magnetic_order": "none"}, "notes_on_the_results": {"notes": ["The remaining notes are on the crystal's structure and ground state.", "Another structure of this formula, one from Alexandria in space group P4/mmm, lies 53 meV per atom below the crystal."]}, "run_times": {"this_property": ["Our DFT code, r²SCAN+rVV10 single point with Bader charges (9 atoms, 120 k-points): 31 s on 4 vCPUs (AMD EPYC)."]}}